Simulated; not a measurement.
{"formula": "BiF3", "space_group": "P-3c1", "property": "Bader charges", "method": {"name": "r²SCAN, with Bader's analysis of the density", "program": "our DFT code", "known_error": "In our tests on over 100 crystals, our DFT code's and VASP's mean charges of an element differed by 0.01 e in the median, and by about 0.3 e at most, in perchlorates, where our DFT code's match a calculation with all the electrons."}, "notes": ["A Bader charge is not an oxidation state: in a salt it's usually smaller, and in an alloy it also counts how the atoms share the space.", "Our own script averages the atoms' charges, and gives any maximum of the density on a bond between two like atoms of a non-metal or metalloid to those atoms.", "The values leave out spin–orbit coupling.", "The remaining notes are on the crystal's structure and ground state.", "Without spin–orbit coupling, the gap in r²SCAN of a compound of Pb, Bi or Po can be far wider than the real one, as it is in PbTe and Bi₂Te₃.", "With spin–orbit coupling a gap in r²SCAN is usually too narrow, so it needn't be nearer the real one than the gap without."], "caution": "The crystal's structure or ground state is in some doubt; see the notes after the results.", "structure": {"cell": {"a": 7.042, "c": 7.173}, "sites": [["Bi", "6f", 0.3456, 0, 0.25], ["F", "2a", 0, 0, 0.25], ["F", "4d", "1/3", "2/3", 0.1811], ["F", "12g", 0.0644, 0.3749, 0.9203]], "relaxed_in": "r²SCAN", "starting_structure": "a calculated one from the Materials Cloud three-dimensional crystals database, as copied in the data set Massive Atomic Diversity"}, "values": {"mean_charges_e": {"Bi": 2.32, "F": -0.77}, "mean_basin_volumes_Å3": {"Bi": 15.3, "F": 12.0}}, "ground_state": {"method": "r²SCAN", "program": "our DFT code", "energy_above_hull_meV_per_atom": 11, "magnetic_order": "none"}, "notes_on_the_results": {"notes": ["The remaining notes are on the crystal's structure and ground state.", "The crystal lies 11 meV per atom above another structure of this formula, in space group Pnma."]}, "run_times": {"this_property": ["Our DFT code, r²SCAN single point with Bader charges (24 atoms, 144 k-points): 24 s on 4 vCPUs (AMD EPYC)."]}}